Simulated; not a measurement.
{"formula": "HgI2Br8", "space_group": "C2/m", "property": "relaxed structure and formation energy", "method": {"name": "r²SCAN+rVV10", "program": "dft", "known_error": "On crystals of molecules or chains in our tests, it missed measured formation enthalpies by 0.07 eV per atom and volumes by 3% on average. Its competing phases and elements may have used any of our builds. Put on one zero, their energies agreed within 0.13 meV per atom in nine of ten, but about one magnetic run in fifty ended in another state."}, "notes": ["The values with spin–orbit coupling rest on a further run, with no atom moved. All the others leave it out.", "The hull is built from a list of measured and predicted phases of these elements, in the same method. Most of those were relaxed by a learned potential and then loosely by DFT, which in a few left the potential's cell as it was.", "A label such as Br1 counts that element's sites, in the structure's order.", "Our list of phases has no other structure of this formula, so none was compared.", "The gap of a halide in r²SCAN+rVV10 is typically 25 to 35% too narrow, by our tests."], "structure": {"cell": {"a": 14.645, "b": 7.35, "c": 8.576, "beta": 122.38}, "sites": [["Hg", "2a", 0, 0, 0], ["I", "4i", 0.2055, 0, 0.7643], ["Br", "4i", 0.1875, 0, 0.2573], ["Br", "4i", 0.4355, 0, 0.7313], ["Br", "8j", 0.0746, 0.2527, 0.7548]], "relaxed_in": "r²SCAN+rVV10", "before_relaxation": {"source": "a calculated one from the Alexandria database", "space_group": "C2/m", "cell": {"a": 15.417, "b": 8.026, "c": 10.032, "beta": 124.1}, "sites": [["Hg", "2a", 0, 0, 0], ["I", "4i", 0.1879, 0, 0.7715], ["Br", "4i", 0.1826, 0, 0.2294], ["Br", "4i", 0.4477, 0, 0.7312], ["Br", "8j", 0.0678, 0.2515, 0.7531]]}}, "values": {"formation_energy_eV_per_atom": -0.128, "energy_above_hull_meV_per_atom": 52, "cohesive_energy_eV_per_atom": 1.54, "band_gap_eV": 1.42, "gap_is_direct": false, "least_direct_gap_eV": 1.6, "density_g_per_cm3": 4.66, "volume_Å3_per_atom": 35.44, "magnetic_order": "none", "formation_energy_with_spin_orbit_eV_per_atom": -0.129, "band_gap_with_spin_orbit_eV": 1.41, "least_direct_gap_with_spin_orbit_eV": 1.58, "dimensions_of_bonding": 1, "is_polar": false, "nearest_neighbours_Å": {"Hg–Br": 2.43, "I–Br": 2.64, "Br–Br": 2.66}, "neighbours": {"Hg": "6 Br (2 at 2.43 and 4 at 3.39 Å, the nearest two 180° apart)", "I": "2 Br at 2.64 Å (89° apart)", "Br1": "1 Hg at 2.43 Å", "Br2": "2 Br at 2.66 Å (86° apart)", "Br3": "1 I at 2.64 Å, 1 Br at 2.66 Å (I–Br–Br 177°) and 1 Hg at 3.39 Å"}, "lowest_mixture_of_other_formulas": [{"formula": "IBr3", "space_group": "P-1", "share_of_atoms": 0.727, "formation_energy_eV_per_atom": -0.043, "structure_is_by_analogy": true}, {"formula": "HgBr2", "space_group": "Cmc2_1", "share_of_atoms": 0.273, "formation_energy_eV_per_atom": -0.542, "structure_is_from": "the Materials Project"}], "energy_above_that_mixture_meV_per_atom": 52}, "notes_on_the_results": {"notes": ["DFT reaches this structure both by itself and after a learned potential has taken the relaxation's first steps. No distortion of lower symmetry was looked for, except any that an order of spins or orbitals brings, so the crystal may be unstable against one.", "The strongest bonds, judged by their lengths, form chains and separate HgBr₂ groups, and the shortest contact between those is Hg–Br at 3.39 Å.", "The formation energy is relative to solid Hg, solid I₂ and solid Br₂.", "No moments survive from a start with parallel spins.", "The band gap is indirect, from a point near k = (0.8, 0, 0.17) to a point near k = (0, 0.37, 0). The least direct gap lies at a point near k = (1.01, 0, −0.1). Here k is in the reciprocal axes of the conventional cell."]}, "run_times": {"relaxation_and_ground_state": ["The learned potential PET-MAD, first guess at the structure, which DFT may not use (11 atoms): 8 s on 4 vCPUs (AMD EPYC).", "r²SCAN+rVV10 single point, 3 runs (11 atoms): from 10 s (16 k-points) to 30 s (24 k-points, spin-polarised) on 4 vCPUs (Intel Xeon), summing to 67 s.", "r²SCAN+rVV10 relaxation, 4 runs (11 atoms): from 9 s (3×3×3 k-mesh, 2 steps) to 24 s (120 k-points, 2 steps) on 16 vCPUs (Intel Xeon), summing to 58 s.", "r²SCAN+rVV10 relaxation (11 atoms, 16 k-points, 6 steps): 29 s on 4 vCPUs (Intel Xeon).", "r²SCAN+rVV10 single point with band energies, 3 runs (11 atoms, 3×3×3 k-mesh): from 11 s (bands at 77 k-points) to 17 s (bands at 58 k-points) on 16 vCPUs (Intel Xeon), summing to 40 s.", "r²SCAN+rVV10 single point with band energies (11 atoms, 3×3×3 k-mesh, bands at 10 k-points): 17 s on 4 vCPUs (Intel Xeon).", "r²SCAN+rVV10+SOC single point with band energies (11 atoms, 16 k-points, bands at 14 k-points): 9 s on 16 vCPUs (Intel Xeon).", "Together these used 37 vCPU-minutes."]}}